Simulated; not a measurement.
{"formula": "Y3Cu3Sb4", "space_group": "I-43d", "property": "relaxed structure and formation energy", "method": {"name": "r²SCAN", "program": "dft", "known_error": "On compounds other than oxides and halides in our tests, it missed measured formation enthalpies by 0.06 eV per atom and volumes by 1.6% on average. Its competing phases and elements may have used one too. Put on one zero, their energies agreed within 0.13 meV per atom in nine of ten, but about one magnetic run in fifty ended in another state."}, "notes": ["A learned potential took the relaxation's first steps, and DFT finished it. No distortion of lower symmetry was looked for, except any that an order of spins or orbitals brings, so the crystal may be unstable against one.", "The values with spin–orbit coupling rest on a further run, with no atom moved. All the others leave it out.", "The hull is built from a list of measured and predicted phases of these elements, in the same method. Most of those were relaxed by a learned potential and then loosely by DFT, which in a few left the potential's cell as it was.", "In our tests the cohesive energies of 22 transition metals missed by 0.4 eV per atom on average, and a compound carries its elements' errors in proportion.", "Our list of phases has no other structure of this formula, so none was compared."], "caution": "Some of these results are doubtful; see the notes after them.", "values": {"formation_energy_eV_per_atom": -0.832, "energy_above_hull_meV_per_atom": 8, "cohesive_energy_eV_per_atom": 4.25, "band_gap_eV": 0.44, "gap_is_direct": false, "least_direct_gap_eV": 0.48, "density_g_per_cm3": 7.16, "volume_Å3_per_atom": 21.91, "magnetic_order": "none", "formation_energy_with_spin_orbit_eV_per_atom": -0.83, "band_gap_with_spin_orbit_eV": 0.35, "least_direct_gap_with_spin_orbit_eV": 0.4, "dimensions_of_bonding": 3, "is_polar": false, "nearest_neighbours_Å": {"Cu–Sb": 2.65, "Y–Cu": 2.93}, "neighbours": {"Y": "4 Cu at 2.93 Å and 8 Sb (4 at 3.26 and 4 at 3.37 Å)", "Cu": "4 Sb at 2.65 Å and 4 Y at 2.93 Å", "Sb": "3 Cu at 2.65 Å and 6 Y (3 at 3.26 and 3 at 3.37 Å)"}, "shortest_distances_of_other_pairs_Å": {"Sb–Sb": 3.61}, "lowest_mixture_of_other_formulas": [{"formula": "YSb", "space_group": "Fm-3m", "share_of_atoms": 0.4, "formation_energy_eV_per_atom": -1.399, "structure_is_from": "the Materials Project"}, {"formula": "YCuSb2", "space_group": "P4/nmm", "share_of_atoms": 0.4, "formation_energy_eV_per_atom": -0.7, "structure_is_from": "the Materials Project"}, {"formula": "Cu", "share_of_atoms": 0.2}], "energy_above_that_mixture_meV_per_atom": 8}, "structure": {"cell": {"a": 9.569}, "sites": [["Y", "12a", 0.375, 0, 0.25], ["Cu", "12b", 0.875, 0, 0.25], ["Sb", "16c", 0.0782, 0.0782, 0.0782]], "relaxed_in": "r²SCAN", "before_relaxation": {"source": "a calculated one from the Materials Project", "space_group": "I-43d", "cell": {"a": 9.568}, "sites": [["Y", "12a", 0.375, 0, 0.25], ["Cu", "12b", 0.875, 0, 0.25], ["Sb", "16c", 0.0789, 0.0789, 0.0789]]}}, "notes_on_the_results": {"notes": ["With a gap as narrow as this crystal's, r²SCAN can put the wrong valley lowest, as it does in Ge.", "The formation energy is relative to hcp Y (ferromagnetic in r²SCAN, unlike the real metal; the moments lower it by about 40 meV per atom), fcc Cu and rhombohedral Sb.", "The relaxed crystal is itself among the listed phases, one from the Materials Project, and the Materials Project or the COD lists a sample in its space group.", "No moments survive from a start with parallel spins.", "The band gap is indirect, from a point near k = (0.22, 0.03, 0) to Γ. At their nearest, the two edges' k-points lie 0.15 Å⁻¹ apart. The least direct gap lies at Γ. Here k is in the reciprocal axes of the conventional cell.", "In r²SCAN, a gap as narrow as this crystal's is often half the real one, or less."]}, "run_times": {"relaxation_and_ground_state": ["r²SCAN single point, 4 runs (20 atoms): from 11 s (3×3×3 k-mesh) to 28 s (128 k-points) on 4 vCPUs (AMD EPYC), summing to 85 s.", "r²SCAN relaxation (20 atoms, 4×4×4 k-mesh, 4 steps): 11 s on 16 vCPUs (AMD EPYC).", "r²SCAN single point with band energies (20 atoms, 4×4×4 k-mesh, bands at 33 k-points): 19 s on 16 vCPUs (AMD EPYC).", "r²SCAN single point with band energies, 3 runs (20 atoms, 4×4×4 k-mesh): from 23 s (bands at 11 k-points) to 41 s (bands at 19 k-points) on 4 vCPUs (AMD EPYC), summing to 97 s.", "r²SCAN+SOC single point with band energies (20 atoms, 3×3×3 k-mesh, bands at 10 k-points): 27 s on 16 vCPUs (AMD EPYC).", "Together these used 27 vCPU-minutes."]}}